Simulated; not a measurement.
{"formula": "PrAuSn", "space_group": "P6_3mc", "property": "Seebeck coefficient against doping and temperature", "of": {"carriers": "holes"}, "method": {"name": "Boltzmann equation at a constant relaxation time, on HSE06's bands without spin–orbit coupling, as our own script fitted them to its levels and r²SCAN's", "program": "Our DFT code and BoltzTraP2 26.3.1", "known_error": "In our tests on five undoped semimetals at 300 K, it had the wrong sign in two, and missed the measured coefficients by 8 to 79 μV/K, while it gave another, Fe₂VAl, a false gap of about 1 eV. In later tests with our DFT code on ScAs and WSi₂, whose bands overlap by over 1 eV, it had the right signs, and missed their small coefficients by up to 7 μV/K. Our only test on a doped crystal whose bands overlap by over 0.1 eV in r²SCAN was Cu₃SbSe₄, which is really a semiconductor, and there it missed measured coefficients by up to 370 μV/K. Those tests were with spin–orbit coupling."}, "notes": ["BoltzTraP2 interpolated the bands from 665 k-points that symmetry leaves distinct, and misses further points near the edges by about 4 meV.", "Each mass is that of one parabolic band with as many holes and the same conductivity or Seebeck coefficient. Those are of the holes alone, and count the undoped crystal's own among them.", "The values without an axis are for grains of all orientations side by side.", "While one sign of carrier conducts, the coefficient depends on how the relaxation time changes with energy, and not on its length. The second set of values has scattering in proportion to the density of states, which in doped crystals missed measurements by more, nearly always falling short, and sometimes had the wrong sign. Among undoped semimetals it had the measured sign in CoSi, NbP, NbAs, TaAs and ScAs, but on r²SCAN's bands not in Fe₂VAl.", "Doping only moves the Fermi level in the static crystal's bands, which is crude at 10²¹ per cm³. Phonon drag and polarons are left out, and whether the crystal can be so doped or so heated isn't calculated.", "The remaining notes are on the crystal's structure and ground state.", "A real form can lie above another if it is made at high pressure or temperature. DFT can also misrank two forms, as r²SCAN puts rutile above anatase, and hcp Co above bcc.", "Pr is calculated as trivalent, with its 4f electrons held in the core, so their moment and levels are left out. Its PAW file is pslibrary's, regenerated with an added f projector that was set by agreement with VASP.", "The ground state's values with spin–orbit coupling are our DFT code's without it, plus the changes that VASP finds in r²SCAN, since our DFT code can't add it with our PAW files that hold 4f electrons in the core."], "caution": "Some of these results are doubtful; see the notes after them.", "structure": {"cell": {"a": 4.756, "c": 7.803}, "sites": [["Pr", "2a", 0, 0, 0], ["Au", "2b", "1/3", "2/3", 0.188], ["Sn", "2b", "1/3", "2/3", 0.7751]], "relaxed_in": "r²SCAN", "starting_structure": "a calculated one from the Materials Project"}, "values": {"net_doping_per_cm3": [1e+18, 1e+19, 1e+20, 1e+21], "seebeck_coefficient_microvolt_per_K": {"300 K": [-21, -21, -10, null], "600 K": [-20, -19, -7, null], "900 K": [-16, -15, -5, null]}, "seebeck_coefficient_with_scattering_by_density_of_states_microvolt_per_K": {"300 K": [116, 113, 80, null], "600 K": [69, 67, 49, null], "900 K": [50, 49, 37, null]}, "seebeck_coefficient_by_axis_microvolt_per_K": {"a": {"300 K": [-15, -14, -6, null], "600 K": [-11, -10, -1, null], "900 K": [-6, -5, 2, null]}, "c": {"300 K": [-62, -60, -38, null], "600 K": [-71, -69, -45, null], "900 K": [-68, -66, -45, null]}}, "conductivity_over_relaxation_time_1e18_per_ohm_m_s": {"300 K": [41, 41, 40, null], "600 K": [45, 45, 44, null], "900 K": [50, 50, 50, null]}, "conductivity_over_relaxation_time_by_axis_1e18_per_ohm_m_s": {"a": {"300 K": [53, 53, 52, null], "600 K": [57, 57, 57, null], "900 K": [63, 63, 63, null]}, "c": {"300 K": [18, 17, 15, null], "600 K": [20, 20, 19, null], "900 K": [24, 24, 23, null]}}, "undoped_seebeck_coefficient_microvolt_per_K": {"300 K": -22, "600 K": -20, "900 K": -16}, "undoped_seebeck_coefficient_with_scattering_by_density_of_states_microvolt_per_K": {"300 K": 116, "600 K": 69, "900 K": 50}, "undoped_seebeck_coefficient_by_axis_microvolt_per_K": {"a": {"300 K": -15, "600 K": -11, "900 K": -6}, "c": {"300 K": -62, "600 K": -71, "900 K": -68}}, "undoped_conductivity_over_relaxation_time_1e18_per_ohm_m_s": {"300 K": 41, "600 K": 45, "900 K": 50}, "undoped_conductivity_over_relaxation_time_by_axis_1e18_per_ohm_m_s": {"a": {"300 K": 53, "600 K": 57, "900 K": 63}, "c": {"300 K": 18, "600 K": 20, "900 K": 24}}, "undoped_carriers_of_each_sign_per_cm3": {"300 K": 1.7e+20, "600 K": 2.1e+20, "900 K": 2.5e+20}, "fermi_level_below_the_valence_band_top_eV": {"300 K": [0.66, 0.66, 0.68, null], "600 K": [0.7, 0.7, 0.73, null], "900 K": [0.75, 0.75, 0.78, null]}, "conductivity_mass_in_electron_masses": {"300 K": [0.14, 0.14, 0.14, null], "600 K": [0.15, 0.15, 0.16, null], "900 K": [0.17, 0.17, 0.18, null]}, "seebeck_mass_in_electron_masses": {"300 K": [0.14, 0.14, 0.14, null], "600 K": [0.16, 0.16, 0.16, null], "900 K": [0.17, 0.17, 0.17, null]}, "highest_power_factor_over_relaxation_time_1e10_W_per_m_K2_s": {"300 K": 0.82, "600 K": 2.0, "900 K": 7.8}, "doping_at_that_power_factor_per_cm3": {"300 K": 4e+20, "600 K": 4e+20, "900 K": 1e+21}, "seebeck_coefficient_at_that_power_factor_microvolt_per_K": {"300 K": 12, "600 K": 19, "900 K": 33}, "overlap_of_these_bands_eV": 0.67}, "ground_state": {"method": "r²SCAN", "program": "our DFT code", "energy_above_hull_meV_per_atom": 14, "magnetic_order_without_4f_moments": "none"}, "notes_on_the_results": {"notes": ["The bands are r²SCAN's, corrected by a fit to HSE06's own levels at 78 k-points. Near the edges the fit misses a point that is left out of it by about 12 meV, on average.", "The bands have an overlap of 0.67 eV, against an overlap of 0.64 eV in r²SCAN. A narrow gap or an overlap can change much with the method, and these results with it. The 4f electrons of Pr are held in the core. That leaves out their moments, which would scatter the carriers, and their levels, which may lie in the gap and trap them.", "Within 0.3 eV of their top, the valence bands have maxima at a point near k = (0, 0, 0.1) (2 valleys) and at Γ (one valley, 0.01 eV lower). Here k is in the reciprocal axes of the conventional cell. Valleys with a barrier of under 15 meV between them count as one.", "These bands leave out spin–orbit coupling, which our DFT code can't give with the PAW files that we made to hold 4f in the core. It would change the coefficient wherever it splits or moves a band's edge. In VASP's r²SCAN, the bands have an overlap of 0.62 eV with it, and an overlap of 0.63 eV without.", "If the real crystal has a gap, even HSE06 may leave it too narrow or closed, since the structure was relaxed without one, which can move the bonds that set it.", "The undoped crystal's own electrons and holes change the coefficient by 10 μV/K or more up to 10²⁰ per cm³ at 300 K, up to 10²⁰ at 600 K and up to 10²⁰ at 900 K, and the second set's often at heavier doping and lower temperature too. Those values, of which some even have their sign reversed, hang on the overlap, and on giving electrons and holes the same relaxation time.", "The undoped values hang on the overlap, and the coefficient above all on the assumption that electrons and holes have the same relaxation time. At 300, 600 and 900 K the two sets disagree even in its sign, so the bands alone don't settle it.", "A null Seebeck coefficient at one doping is where the Fermi level would lie over 0.5 eV beyond the overlap, which wasn't calculated.", "The highest power factor is sought among the dopings of 10¹⁷ to 10²¹ per cm³ that give the coefficient the carriers' own sign, and leave the Fermi level within 0.5 eV of the overlap. At 900 K it is still rising at one of those limits. At 300, 600 and 900 K its coefficient is under 100 μV/K in size, so the carriers' own conduction of heat would leave a poor thermoelectric.", "The remaining notes are on the crystal's structure and ground state.", "The crystal lies 14 meV per atom above another structure of this formula, one built by analogy with a form of SmAuSn, in space group F-43m."]}, "run_times": {"this_property": ["Our DFT code, r²SCAN single point with band energies, 6 runs (6 atoms, 486 k-points): from 16 s (bands at 4 k-points) to 40 s (bands at 174 k-points) on 4 vCPUs (Intel Xeon), summing to 2.5 min.", "Our DFT code, r²SCAN single point with band energies, 2 runs (6 atoms, 486 k-points): 15 s (bands at 242 k-points) and 15 s (bands at 246 k-points) on 16 vCPUs (Intel Xeon).", "Gaussian-process model of a hybrid's correction to the bands, 4 runs: 2 to 3 s each on 4 vCPUs (AMD EPYC), summing to 10 s.", "Our DFT code, HSE06 single point with band energies, 3 runs (6 atoms, 75 k-points, light settings): from 85 s to 5.3 min (both of those: bands at 20 k-points) on 16 vCPUs, summing to 10 min.", "BoltzTraP2, band interpolation and Boltzmann transport (6 atoms, 11 bands, 665 irreducible k-points): 32 s on 4 vCPUs (AMD EPYC).", "BoltzTraP2, band interpolation and search for valleys (6 atoms, 11 bands, 665 irreducible k-points): 26 s on 4 vCPUs (AMD EPYC).", "Together these used 3.0 vCPU-hours."]}}